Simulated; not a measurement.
{"formula": "Fe2WAl", "space_group": "Fm-3m", "property": "orbital make-up of the electronic states", "method": {"name": "r²SCAN, with Löwdin's projections of the states", "program": "our DFT code", "known_error": "In our tests on 61 crystals, our DFT code and VASP agreed within 0.05 eV on a centre and 1 point on a share nine times in ten, but another choice of orbitals often changes a share by 10 to 60% of itself, and typically moves a centre by 0.1 eV, or by 0.3 for an early metal's d and 0.7 for a metal's p."}, "notes": ["Our DFT code projects the states on free atoms' orbitals, made orthogonal by Löwdin's method, and our own script averages over energy, so counts and shares are approximate.", "A shell's centre is the mean energy of the middle 80% of its filled states, over all its element's atoms, and its marks are the means around their 10% and 90% points. Its count includes its share of the bonds, so a formally empty shell has one too.", "Energies are from the Fermi level, and states are counted down to −12 eV, or −17 for W 5d and Al 3p. A shell may have gaps between its marks, so its centre is a mean and needn't be a level. Weight in a distant band can pull a mark far out, and the centre too.", "Densities of states are of both spins, and are converged to about 5%, except beside narrow peaks and in dips. Those at the Fermi level are averaged over about 0.1 eV, so beside a steep edge they take in its tail.", "The rest of the states lies in shells that aren't named, such as most elements' outer s, or in no orbital, as between the atoms. Most metals' empty p shells aren't projected on, so their neighbours' counts and shares take in part of that weight.", "These states are calculated without spin–orbit coupling, which would split W 5d.", "The remaining notes are on the crystal's structure and ground state.", "r²SCAN puts the magnetic metals Cr, Fe and Co too low in energy beside many of their compounds, so one that has been made can seem unstable, most of all where that element is among its competing phases.", "r²SCAN can give a metal moments that are too large, or that the real one lacks, and can choose the wrong order."], "caution": "The crystal's structure or ground state is in some doubt; see the notes after the results.", "values": {"filled_shells": {"Fe 3d": {"electrons_per_atom": 6.9, "centre_eV": -2.48, "lower_mark_eV": -4.5, "upper_mark_eV": -0.9}, "W 5d": {"electrons_per_atom": 5.0, "centre_eV": -3.38, "lower_mark_eV": -5.7, "upper_mark_eV": -1.4}, "Al 3p": {"electrons_per_atom": 2.6, "centre_eV": -4.04, "lower_mark_eV": -6.8, "upper_mark_eV": -1.5}}, "states_at_the_fermi_level_per_eV_per_atom": 0.36, "mean_states_per_eV_per_atom_in_ranges_from_the_fermi_level": {"−1.5 to 0 eV": 0.76, "−0.3 to 0 eV": 0.36, "0 to 0.3 eV": 0.49, "0 to 1.5 eV": 0.64}, "shares_at_the_fermi_level_percent": {"Fe 3d": 57, "W 5d": 25, "Al 3p": 9, "the rest": 8}, "states_at_the_fermi_level_per_eV_per_atom_of_its_element": {"Fe 3d": 0.41, "W 5d": 0.36, "Al 3p": 0.13}}, "structure": {"cell": {"a": 5.888}, "sites": [["Fe", "8c", 0.25, 0.25, 0.25], ["W", "4a", 0, 0, 0], ["Al", "4b", 0.5, 0.5, 0.5]], "relaxed_in": "r²SCAN", "starting_structure": "a calculated one from the Materials Project"}, "ground_state": {"method": "r²SCAN", "program": "our DFT code", "energy_above_hull_meV_per_atom": 64, "magnetic_order": "antiferromagnetic"}, "notes_on_the_results": {"notes": ["Within 1.5 eV of the Fermi level the density of states, per eV and atom and averaged over about 0.1 eV, is highest (1.84) at the lower end of that range. Within 1.5 eV of the Fermi level it is lowest (0.33) at −0.10 eV.", "The remaining notes are on the crystal's structure and ground state.", "In its magnetic order, a distortion strains the crystal by up to 1.8%, which is averaged out in the structure that is given."]}, "run_times": {"this_property": ["Our DFT code, r²SCAN single point with density of states (8 atoms, 486 k-points, 3,072-point k-mesh for the density of states, spin-polarised): 37 s on 16 vCPUs (AMD EPYC)."]}}